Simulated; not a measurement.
{"formula": "Mg3MnO4", "space_group": "Pm-3m", "property": "electric field gradients and quadrupole couplings", "method": {"name": "r²SCAN+U (U = 1.7 eV on Mn)", "program": "dft", "known_error": "In our tests on 74 crystals, none a known magnet or with a U, 83 quadrupole couplings lay typically 10% from the measured ones, but small ones can be far off, and in four salts with nearly degenerate d orbitals Fe's Mössbauer splittings were mostly 1.6 to 3 times too large."}, "notes": ["The gradients are for atoms at rest. Vzz is the tensor's principal value of largest size. A coupling is the size of eQVzz/h, for the isotope's tabulated quadrupole moment Q (Stone, IAEA, INDC(NDS)-0833, 2021). A site's number counts its element's sites in the structure's order.", "The gradients are those of the magnetic state, whose order, uneven filling of the orbitals or slight distortion can give a site a gradient or an asymmetry that the structure's symmetry forbids. Where it makes a site's atoms differ, the largest is given. An NQR line leaves out the hyperfine field of that order, which would split it.", "The remaining notes are on the crystal's structure and ground state.", "In our tests on oxides of divalent Mn or Ni, the gap in r²SCAN with a U was mostly too narrow, by up to 1.8 eV.", "r²SCAN+U can choose the wrong magnetic order, or give one to a crystal that really has none."], "structure": {"cell": {"a": 4.285}, "sites": [["Mg", "3c", 0, 0.5, 0.5], ["Mn", "1a", 0, 0, 0], ["O", "1b", 0.5, 0.5, 0.5], ["O", "3d", 0.5, 0, 0]], "relaxed_in": "r²SCAN+U (U = 1.7 eV on Mn)", "starting_structure": "a calculated one from the Materials Project"}, "values": {"sites": {"Mg": {"Vzz_1e21_V_per_m2": -0.034, "asymmetry": 0.0, "Vzz_axis": "along ⟨100⟩ (towards a neighbouring O)", "isotope": "25Mg", "quadrupole_coupling_size_MHz": 0.163, "highest_NQR_line_MHz": 0.049}, "Mn": {"Vzz_1e21_V_per_m2": 0.0}, "O1": {"Vzz_1e21_V_per_m2": 0.0}, "O2": {"Vzz_1e21_V_per_m2": 0.54, "asymmetry": 0.0, "isotope": "17O", "quadrupole_coupling_size_MHz": 0.334, "highest_NQR_line_MHz": 0.1}}}, "ground_state": {"method": "r²SCAN+U", "program": "dft", "energy_above_hull_meV_per_atom": 31, "magnetic_order": "antiferromagnetic"}, "notes_on_the_results": {"notes": ["Among the atoms of Mg, Vzz lies along 3 different directions.", "The remaining notes are on the crystal's structure and ground state.", "Another structure of this formula, one from the Materials Project in space group I4/mmm, lies 7 meV per atom below the crystal."]}, "run_times": {"this_property": ["r²SCAN+U single point with electric field gradients (16 atoms, 6×6×6 k-mesh, spin-polarised): 17 s on 4 vCPUs (AMD EPYC)."]}}